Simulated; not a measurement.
{"property": "the formation energy and dipole of a step, from a vicinal face", "crystal": "fcc Ir", "terrace": "(111)", "step": "the open step along [11-2]", "vicinal_face": "(465)", "PBEsol_sizes_ang": {"terraces' width": 13.56, "step's period": 4.7, "step's height": 2.21}, "series": ["The open step along [11-2] on Ir(111), by the terraces' width", "The open step along [11-2] between (111) terraces, on the (465) faces of fcc crystals, by the crystal"], "method": "Plane-wave PAW DFT in VASP 6.6.1, in r²SCAN+rVV10, PBEsol, RPBE and LDA, with the dataset Ir (made for PBE), a cutoff of 400 eV and 0.3 eV of first-order Methfessel–Paxton smearing, from which the energies are extrapolated to none. In rVV10, b is 11.95. PBEsol relaxed the atoms, keeping their symmetry, until no force passed 0.010 eV/Å, with rough real-space projectors and 12 k-points in the whole zone. Each method's energy is a single point on that structure, stretched to the method's own bulk lattice, on 60 k-points in PBEsol and as dense a mesh in the others. Each slab's energy includes a small correction for the truncation of its Ewald sum. The runs have no spin. There is no spin–orbit, zero-point or thermal term. No reconstruction was tried, though some real faces and edges have one.", "definitions": "A vicinal face is a regular staircase of terraces and steps, each one layer high. The step's energy is the face's energy less that of its terraces, for each period or length of step, so it includes the steps' interaction at this spacing. The terraces' part is read from a straight line through the energies of relaxed flat slabs of 4 to 12 layers, whose single points have 1681 k-points, at as many Ir atoms for the area projected on the terrace. That fit, and the mean that gives the terrace's work function, weight the thicker slabs more. The dipole is the fall in the work function from the flat terrace's, times the face's area for each period of step and the vacuum's permittivity, and is positive with its positive end outward. Each slab was cut from the bulk crystal with a centre of inversion, so that its two faces are alike, and no atom is held. Lengths are in Å, and atoms are listed from the outermost in. Neighbours are those within 3.25 Å as cut. An atom's move and the mean change in its distances to them are from the slab as cut. Its d centre is the mean energy of its filled d states, relative to the Fermi level.", "known_errors": "This method missed our check against 13 measured step energies, some of which are free energies at high temperature. r²SCAN+rVV10's median error was 17% (PBEsol 11%, LDA 14%, RPBE 41%), within our mark of 20%, but only 61% of clearly different pairs came in the right order, where we asked for 80%. Its eight values on Cu, Ag, Pt and Pb were all within 20%, and two on TiN(100) within 31%. On Nb(110) it was five times the measured value, whose surface probably held oxygen. Its dipoles were 28% under the measured one on Cu(111), and 76% under on Pt(111). In PBEsol tests, steps' energies on Cu(111), Cu(100), Ru(0001), Mo(110) and Ir(111) stayed within ±1.5% in slabs 16 to 24 Å thick. Al's were up to 17% higher at 18 Å than at 24 Å with a denser k-mesh and wider smearing, and their dipoles were up to 3.5 times as large, or of the other sign. From 24 to 36 Å, four of Al's then stayed within ±3%, though their dipoles still moved by 10 to 28%. One on Ir(110) varied by ±9% from 18 to 30 Å, one on Pb(100) by ±10% from 18 to 24 Å, and one on Pb(111) by ±13% from 18 to 36 Å. On wide terraces of Cu and Ag, a k-mesh 1.7 times as dense each way moved them by 1 to 3%. Relaxing in each method moved those on Cu, Ru, Mo and TiN(100) by at most 0.5%. None of 13 steps found a lower structure when shaken in a cell twice as long.", "step_energy_meV_per_period": {"r²SCAN+rVV10": 1408, "PBEsol": 1419, "RPBE": 1160, "LDA": 1464}, "step_energy_meV_per_ang": {"r²SCAN+rVV10": 298.9, "PBEsol": 302.1, "RPBE": 243.7, "LDA": 312.4}, "agreement": "The methods agree on its sign, and their range is 22% of their mean.", "changes_in_PBEsol's_energy_per_period_in_numerical_checks": {"a slab about 13 Å thick in place of 18": "+35 meV (2%)", "a k-mesh about 1.25 times as coarse each way": "+0 meV (0%)", "the two flat slabs of the nearest thicknesses in place of the line through all": "+8 meV (1%)"}, "trial_with_spin": "In r²SCAN+rVV10, on the relaxation's k-mesh and begun with 1 μB on each transition-metal atom, the thinner slab kept no moment over 0.05 μB.", "vicinal_face's_surface_energy_J_per_m2": {"r²SCAN+rVV10": 3.19, "PBEsol": 2.985, "RPBE": 2.32, "LDA": 3.134}, "vicinal_face's_work_function_eV": {"r²SCAN+rVV10": 5.41, "PBEsol": 5.42, "RPBE": 5.15, "LDA": 5.65}, "step_dipole_debye_per_period": {"r²SCAN+rVV10": 0.382, "PBEsol": 0.366, "RPBE": 0.354, "LDA": 0.355}, "change_in_PBEsol's_dipole_on_the_thinner_slab": "+0.006 debye (2%)", "in_PBEsol": {"missing_neighbours_per_period_beyond_the_terraces'": 4.0, "estimate_from_the_terrace's_energy_and_square_roots_of_neighbour_counts_meV_per_period": 1616, "fall_in_the_step's_energy_by_relaxation_meV_per_period": 313, "slab": {"face": "(465)", "atoms": {"Ir": 81}, "thickness_in_the_terrace's_layers": 8.1, "cell_ang": [[4.697, 0.0, 0.0], [-1.566, 13.74, 0.0], [0.0, 0.0, 29.5]], "upper_face's_atoms_that_lack_neighbours": ["Ir at 0.00 12.15 23.34; 6 neighbours; moved by +0.00 -0.16 -0.16; bonds -3.3%; d centre -2.77 eV", "Ir at 2.35 10.92 23.16; 8 neighbours; moved by +0.00 -0.05 -0.11; bonds -1.5%; d centre -3.08 eV", "Ir at 0.00 9.59 22.97; 9 neighbours; moved by +0.00 -0.05 -0.08; bonds -1.2%; d centre -3.22 eV", "Ir at 2.35 8.28 22.76; 9 neighbours; moved by +0.00 -0.02 -0.08; bonds -0.8%; d centre -3.20 eV", "Ir at 0.00 6.96 22.55; 9 neighbours; moved by +0.00 +0.00 -0.07; bonds -0.8%; d centre -3.19 eV", "Ir at 2.34 5.62 22.33; 9 neighbours; moved by +0.00 +0.00 -0.07; bonds -0.7%; d centre -3.16 eV", "Ir at 0.00 4.29 22.12; 9 neighbours; moved by +0.00 +0.00 -0.06; bonds -0.7%; d centre -3.17 eV", "Ir at 2.34 2.96 21.91; 9 neighbours; moved by -0.01 +0.01 -0.05; bonds -0.7%; d centre -3.19 eV", "Ir at -0.02 1.64 21.70; 9 neighbours; moved by -0.02 +0.03 -0.04; bonds -0.8%; d centre -3.21 eV", "Ir at 2.33 0.28 21.57; 10 neighbours; moved by -0.01 +0.01 +0.04; bonds +0.0%; d centre -3.33 eV", "Ir at 3.11 12.73 21.37; 11 neighbours; moved by -0.02 +0.06 +0.06; bonds +0.0%; d centre -3.60 eV"]}}, "terrace's_surface_energy_J_per_m2": {"r²SCAN+rVV10": 2.881, "PBEsol": 2.668, "RPBE": 2.066, "LDA": 2.805}, "terrace's_work_function_eV": {"r²SCAN+rVV10": 5.63, "PBEsol": 5.63, "RPBE": 5.35, "LDA": 5.86}, "bulk_lattices_ang": {"r²SCAN+rVV10": {"a": 3.848}, "PBEsol": {"a": 3.835}, "RPBE": {"a": 3.888}, "LDA": {"a": 3.826}}, "run_times": ["r²SCAN+rVV10 fit of a bulk lattice, in VASP (1 atoms): 113 s on 16 vCPUs (AMD EPYC).", "PBEsol fit of a bulk lattice, in VASP (1 atoms): 34 s on 16 vCPUs (AMD EPYC).", "RPBE fit of a bulk lattice, in VASP (1 atoms): 33 s on 16 vCPUs (AMD EPYC).", "LDA fit of a bulk lattice, in VASP (1 atoms): 56 s on 16 vCPUs (AMD EPYC).", "PBEsol relaxation of a slab, in VASP, 2 runs (59 to 81 atoms): 917 to 1,860 s each on 32 vCPUs (AMD EPYC, Intel Xeon).", "r²SCAN+rVV10 single point of a slab, in VASP, 2 runs (59 to 81 atoms): 1,094 to 11,631 s each on 32 vCPUs (AMD EPYC).", "PBEsol relaxation of a slab, in VASP, 9 runs (4 to 12 atoms): 45 to 435 s each on 16 vCPUs (AMD EPYC, Intel Xeon).", "r²SCAN+rVV10 single point of a slab, in VASP, 9 runs (4 to 12 atoms): 92 to 1,298 s each on 16 vCPUs (AMD EPYC, Intel Xeon).", "PBEsol single point of a slab, in VASP, 3 runs (59 to 81 atoms): 2,375 to 8,756 s each on 32 vCPUs (AMD EPYC, Intel Xeon).", "PBEsol single point of a slab, in VASP, 13 runs (4 to 12 atoms): 43 to 343 s each on 16 vCPUs (AMD EPYC, Intel Xeon).", "RPBE single point of a slab, in VASP, 2 runs (81 atoms): 7,098 to 7,481 s each on 32 vCPUs (AMD EPYC, Intel Xeon).", "RPBE single point of a slab, in VASP, 10 runs (4 to 12 atoms): 36 to 420 s each on 16 vCPUs (AMD EPYC, Intel Xeon).", "LDA single point of a slab, in VASP, 2 runs (81 atoms): 5,269 to 8,727 s each on 32 vCPUs (AMD EPYC).", "LDA single point of a slab, in VASP, 14 runs (4 to 12 atoms): 27 to 483 s each on 16 vCPUs (AMD EPYC, Intel Xeon)."]}